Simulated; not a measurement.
{"series": "AlN with n Cr on cation sites, in a cell of 48 formula units, stress-free", "what_changes": "the number n", "about": "These values are gathered from the members' own records, and the series may have further members that aren't given here. A pair of members is compared in the methods that have both. The methods disagree on it if two put it in opposite orders, each by more than any stated margin, and it's otherwise too close to tell if one is within that margin. Signs are counted likewise. A percentage is null where the mean size is within the margin. Agreement between methods doesn't show that they're right.", "quantities": [{"quantity": "the rock salt phase's energy over the wurtzite phase's, in meV per formula unit"}, {"quantity": "the wurtzite phase's gap, in eV", "methods_and_checks": ["DFT, from structures that the learned potential PET-MAD proposed. Each semilocal functional has its own relaxations, and any other method is a single point on those of r²SCAN+rVV10. The gap counts a defect's level. The nearest checks against measurements follow. The HSE06 gap, against AlScN, AlBN, AlYN and ZnMgO films: 12% off on 13 values (mark 10%); the changes are 39% off; 7 of 8 go the right way. This missed our marks."], "agreement": {"margin": 0.03, "all methods": {"on_each_pair's_order": {"agree": 7, "disagree": 4, "too_close_to_tell": 17}}}}, {"quantity": "the barrier to uniform reversal by the layered hexagonal structure, in meV per formula unit"}, {"quantity": "the barrier on the lowest free path found, in meV per formula unit"}, {"quantity": "the polarisation that reverses by the layered hexagonal structure, in μC/cm²", "methods_and_checks": ["DFT, from structures that the learned potential PET-MAD proposed. Each semilocal functional has its own relaxations, and any other method is a single point on those of r²SCAN+rVV10. The nearest checks against measurements follow, for r²SCAN+rVV10. The polarisation, against the remanent one of AlScN, AlBN, AlYN, AlGdN, GaScN and ZnMgO films: 7% off on 15 values (mark 10%); the changes are 37% off; 6 of 6 go the right way. This met our marks."], "agreement": {"margin": 0.3, "all methods": {"on_each_pair's_order": {"agree": 6, "disagree": 0}}}}]}